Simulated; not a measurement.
{"formula": "Sr2MgAu3Al4", "space_group": "P-4m2", "property": "relaxed structure and formation energy", "method": {"name": "r²SCAN", "program": "our DFT code", "known_error": "On alloys and other crystals with few anions or none in our tests, it missed measured formation enthalpies by 0.05 eV per atom and volumes by 1.5% on average. Its competing phases and elements may have used any of our builds. Put on one zero, their energies agreed within 0.13 meV per atom in nine of ten, but about one magnetic run in fifty ended in another state."}, "notes": ["A learned potential took the relaxation's first steps, and DFT finished it. No distortion of lower symmetry was looked for, except any that an order of spins or orbitals brings, so the crystal may be unstable against one.", "The values with spin–orbit coupling rest on a further run, with no atom moved. All the others leave it out. In our tests on six compounds, our DFT code and VASP differed by 0.01 eV per atom on average in the coupling's effect on the formation energy.", "The hull is built from a list of measured and predicted phases of these elements, in the same method. Most of those were relaxed by a learned potential and then loosely by DFT, which in a few left the potential's cell as it was.", "In our tests the cohesive energies of 22 transition metals missed by 0.4 eV per atom on average, and a compound carries its elements' errors in proportion.", "The states at the Fermi level are averaged over about 0.1 eV.", "A label such as Au1 counts that element's sites, in the structure's order.", "The formation energy is relative to fcc Sr (ferromagnetic in r²SCAN, unlike the real metal; the moments lower that metal by about 8 meV per Sr atom), hcp Mg, fcc Au and fcc Al.", "Our list of phases has no other structure of this formula, so none was compared."], "values": {"formation_energy_eV_per_atom": -0.571, "energy_above_hull_meV_per_atom": 47, "cohesive_energy_eV_per_atom": 3.56, "band_gap_eV": 0.0, "states_at_fermi_level_per_eV_per_atom": 0.45, "unenhanced_sommerfeld_coefficient_mJ_per_K2_per_mol_of_atoms": 1.05, "density_g_per_cm3": 6.85, "volume_Å3_per_atom": 21.77, "magnetic_order": "none", "formation_energy_with_spin_orbit_eV_per_atom": -0.596, "band_gap_with_spin_orbit_eV": 0.0, "states_at_fermi_level_with_spin_orbit_per_eV_per_atom": 0.43, "dimensions_of_bonding": 3, "is_polar": false, "nearest_neighbours_Å": {"Au–Al": 2.56, "Mg–Al": 2.73, "Sr–Al": 3.38}, "neighbours": {"Sr": "8 Al (4 at 3.38 and 4 at 3.49 Å), 6 Au (4 at 3.41 and 2 at 3.59 Å) and 2 Mg at 3.59 Å", "Mg": "4 Al at 2.73 Å, 4 Au at 3.15 Å and 4 Sr at 3.59 Å [distorted cuboctahedron]", "Au1": "4 Al at 2.73 Å, 4 Mg at 3.15 Å and 4 Sr at 3.59 Å [distorted cuboctahedron]", "Au2": "5 Al (1 at 2.56 and 4 at 2.61 Å) and 4 Sr at 3.41 Å", "Al1 and Al2": "4 Au at 2.61 Å, 4 Al at 3.15 Å and 4 Sr at 3.49 Å [distorted cuboctahedron]", "Al3": "3 Au (1 at 2.56 and 2 at 2.73 Å), 2 Mg at 2.73 Å and 4 Sr at 3.38 Å"}, "lowest_mixture_of_other_formulas": [{"formula": "SrMgAu2Al2", "space_group": "P-3m1", "share_of_atoms": 0.6, "formation_energy_eV_per_atom": -0.635, "structure_is_from": "Alexandria"}, {"formula": "SrAuAl3", "space_group": "I4mm", "share_of_atoms": 0.25, "formation_energy_eV_per_atom": -0.539, "structure_is_by_analogy": true}, {"formula": "SrAuAl", "space_group": "P2_13", "share_of_atoms": 0.15, "formation_energy_eV_per_atom": -0.682, "structure_is_from": "Alexandria"}], "energy_above_that_mixture_meV_per_atom": 47}, "structure": {"cell": {"a": 4.449, "c": 10.998}, "sites": [["Sr", "2g", 0, 0.5, 0.2556], ["Mg", "1a", 0, 0, 0], ["Au", "1b", 0.5, 0.5, 0], ["Au", "2g", 0, 0.5, 0.6239], ["Al", "1c", 0.5, 0.5, 0.5], ["Al", "1d", 0, 0, 0.5], ["Al", "2g", 0, 0.5, 0.8569]], "relaxed_in": "r²SCAN", "before_relaxation": {"source": "a calculated one from the Alexandria database", "space_group": "P-4m2", "cell": {"a": 4.456, "c": 11.162}, "sites": [["Sr", "2g", 0, 0.5, 0.256], ["Mg", "1a", 0, 0, 0], ["Au", "1b", 0.5, 0.5, 0], ["Au", "2g", 0, 0.5, 0.625], ["Al", "1c", 0.5, 0.5, 0.5], ["Al", "1d", 0, 0, 0.5], ["Al", "2g", 0, 0.5, 0.8565]]}}, "notes_on_the_results": {"notes": ["No lower state came from starting with parallel spins."]}, "run_times": {"relaxation_and_ground_state": ["The learned potential PET-MAD, first guess at the structure, which DFT may not use (10 atoms): 11 s on 4 vCPUs (AMD EPYC).", "Our DFT code, r²SCAN single point, 5 runs (10 atoms): from 10 s (144 k-points, light settings) to 20 s (384 k-points) on 4 vCPUs (AMD EPYC), summing to 80 s.", "Our DFT code, r²SCAN relaxation, 2 runs (10 atoms, 5 steps): 10 s (196 k-points) and 19 s (384 k-points) on 16 vCPUs (AMD EPYC).", "Our DFT code, r²SCAN single point with band energies (10 atoms, 196 k-points, bands at 121 k-points): 12 s on 16 vCPUs (AMD EPYC).", "Our DFT code, r²SCAN single point with density of states (10 atoms, 147 k-points, 1,176-point k-mesh for the density of states): 10 s on 16 vCPUs (AMD EPYC).", "Our DFT code, r²SCAN+SOC single point with density of states (10 atoms, 147 k-points, 1,176-point k-mesh for the density of states): 34 s on 16 vCPUs (AMD EPYC).", "Together these used 29 vCPU-minutes."]}}